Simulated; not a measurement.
{"formula": "C12H15Cl3", "space_group": "P-1", "property": "band gap", "method": {"name": "HSE06, without phonons or spin–orbit coupling, but for the values that name the coupling", "program": "dft", "known_error": "In our tests on crystals of molecules or rare-gas atoms, HSE06's gap was 2 to 4.6 eV narrower than our G₀W₀'s and 3.8 narrower than one measured band gap, though 0.3 above one edge of absorption."}, "notes": ["Coordinates of k are in the reciprocal axes of the conventional cell."], "structure": {"cell": {"a": 9.122, "b": 9.197, "c": 9.123, "alpha": 118.93, "beta": 107.6, "gamma": 102.07}, "sites": [["C", "2i", 0.0436, 0.3054, 0.3965], ["C", "2i", 0.0583, 0.8175, 0.407], ["C", "2i", 0.0988, 0.3585, 0.2834], ["C", "2i", 0.1109, 0.8859, 0.3043], ["C", "2i", 0.1119, 0.304, 0.6759], ["C", "2i", 0.1273, 0.806, 0.6777], ["C", "2i", 0.1615, 0.3664, 0.5775], ["C", "2i", 0.1801, 0.8681, 0.5807], ["C", "2i", 0.2367, 0.3617, 0.8664], ["C", "2i", 0.2552, 0.8594, 0.8625], ["C", "2i", 0.3401, 0.4977, 0.6628], ["C", "2i", 0.3655, 0.9815, 0.6613], ["H", "2i", 0.0058, 0.8751, 0.1976], ["H", "2i", 0.021, 0.2513, 0.1315], ["H", "2i", 0.0887, 0.4848, 0.3102], ["H", "2i", 0.1851, 0.4013, 0.9661], ["H", "2i", 0.2088, 0.0259, 0.3974], ["H", "2i", 0.2179, 0.763, 0.895], ["H", "2i", 0.23, 0.3809, 0.3165], ["H", "2i", 0.2668, 0.2487, 0.8546], ["H", "2i", 0.3562, 0.477, 0.9316], ["H", "2i", 0.3524, 0.5737, 0.6025], ["H", "2i", 0.3807, 0.8814, 0.8726], ["H", "2i", 0.3889, 0.0525, 0.5985], ["H", "2i", 0.4002, 0.5946, 0.8162], ["H", "2i", 0.4256, 0.0853, 0.8146], ["H", "2i", 0.4345, 0.8951, 0.6379], ["Cl", "2i", 0.2042, 0.7462, 0.1761], ["Cl", "2i", 0.2833, 0.078, 0.0607], ["Cl", "2i", 0.4773, 0.3795, 0.6213]], "relaxed_in": "r²SCAN+rVV10", "starting_structure": "a measured one from the Crystallography Open Database"}, "values": {"band_gap_eV": 4.34, "gap_type": "indirect", "valence_top_at": "zone-boundary point k = (0, 0, 0.5)", "conduction_bottom_at": "Γ", "least_direct_gap_eV": 4.4, "least_direct_gap_at": "zone-boundary point k = (0, 0, 0.5)", "band_gap_with_spin_orbit_eV": 4.34}, "ground_state": {"method": "r²SCAN+rVV10", "program": "dft", "energy_above_hull_meV_per_atom": 95, "band_gap_eV": 3.58, "magnetic_order": "none"}, "notes_on_the_results": {"notes": ["Spin–orbit coupling doesn't change the gap in r²SCAN on this structure, and so is taken not to change HSE06's.", "The remaining notes are on the crystal's structure and ground state.", "Its volume ends 5% smaller than in the measured structure from which it began. The calculation leaves out thermal and zero-point expansion."]}, "run_times": {"this_property": ["HSE06 single point with band energies (60 atoms, 12 k-points, bands at 6 k-points): 61 s on 16 vCPUs (Intel Xeon).", "r²SCAN single point, 2 runs (60 atoms): 8 s (3×3×3 k-mesh) and 34 s (4×4×4 k-mesh) on 16 vCPUs.", "r²SCAN single point with band energies, 3 runs (60 atoms, 3×3×3 k-mesh): from 9 s (bands at 30 k-points) to 28 s (bands at 106 k-points) on 16 vCPUs, summing to 56 s.", "r²SCAN+SOC single point with band energies (60 atoms, 3×3×3 k-mesh, with a search for the band edges over many further k-points): 31 s on 16 vCPUs (Intel Xeon).", "Together these used 51 vCPU-minutes.", "Of these, the runs added for a study of the band edges with spin–orbit coupling (methods run: r²SCAN, r²SCAN+SOC) used 34 vCPU-minutes.", "A calculation may also rest on runs that weren't added for it."]}}